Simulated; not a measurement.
{"series": "Scattering at the faces of Mo (bcc), with one adsorbed Al in the cell", "what_changes": "the face", "about": "These values are gathered from the members' own records, and the series may have further members that aren't given here. A pair of members is compared in the methods that have both. The methods disagree on it if two put it in opposite orders, each by more than any stated margin, and it's otherwise too close to tell if one is within that margin. Signs are counted likewise. A percentage is null where the mean size is within the margin. Agreement between methods doesn't show that they're right.", "quantities": [{"quantity": "the defect's cross-section, in Å²", "methods_and_checks": ["Plane-wave PAW DFT in the DFT code gave the probabilities with which the face reflects each Bloch state at the Fermi level of a half-infinite crystal into each other one. Boltzmann's equation then gave what that costs a current along the face, with the crystal's own band velocities and one mean free path for all states. Nothing is fitted. Structures were relaxed in r²SCAN (with rVV10 under a sheet), in cells about 1 nm wide, but for steps and ordered layers. A learned potential first relaxed any defects and roughness, and annealed or melted any cover that was laid at random, which may have ordered. All methods share those structures. Faces and their endings were chosen by their geometry, and not by their energies. drift_lost is 0 for a face that keeps every electron's velocity along it, and 1 for a diffuse one, and it passes 1 where electrons are turned back. One minus it is the specularity that gives a thick film the same resistivity under Fuchs' boundary condition on this crystal's own Fermi surface. That isn't the one that the free-electron formula would fit, nor the share that keeps its wavevector. The added resistivity times the thickness is for one such face on a film that is much thicker than the mean free path, and doesn't depend on that path. Both are means over the current's directions in the face, unless one is named. A point defect's cross-section is the rise in drift_lost over the flat bare face's, times the area for each defect. The atoms are frozen. Left out are roughness on scales beyond the cell, any conduction by surface states or by a covering layer itself, collisions while an electron lingers at the face, and a thin film's own quantised bands. This method missed its lab check. The main method differed from 14 measured rises in resistivity of thin single-crystal films, of 6 elemental metals, by a factor of 1.8 on average (all too low), with a guessed roughness or cover and the other face diffuse. In the one magnet it was over fourfold too low. It differed from 12 measured effects of covering or roughening a face by a factor of 2.0 on average, and on differences between one metal's covers did hardly better than predicting none. Nearly all of those measurements are from one laboratory. No compound has a firm check. Earlier calculations of scattering at faces missed too. For adsorbates in eight small cells, a cutoff of 570 eV, a thicker slab and a denser self-consistent mesh each moved drift_lost by at most 1.5%, four times the summed k-points by at most 3% (but one bare face's by 7%), and a deeper and finer relaxation by at most 6%. Cells 1.5 times as wide moved it by at most 3% for four rough faces and by +13% for an oxidised one, and raised four lone adsorbates' cross-sections by 0 to 23%. A smearing of 0.2 eV can itself change a face's reflections. Quantum wave packets, in tight-binding models fitted to DFT, were run on wide unrelaxed films 4 to 10 nm thick, with a lifetime of 15 fs. Their rise over the bulk's resistivity was the following multiple of this model's for the same finite film: 1.07 to 1.4 for rough Cu(111) and Cu(100), 1.4 to 1.6 for rough Rh(111), 1.6 to 2.4 for rough Mo(100), 0.8 to 0.9 for flat Cu(111), 1.2 to 1.3 for flat Rh(111), and 1.6 to 1.9 for flat Mo(100). On flat Cu(100) they gave a rise of 2 to 4%, where this model gives under 0.5%."], "members": [{"member": "Mo(110)", "note": "It has one in each 112 Å².", "r²SCAN": 29.7, "PBEsol": 29.2, "LAK": 31.7}, {"member": "Mo(100)", "note": "It has one in each 159 Å². In this cell the flat bare face is reconstructed, with its outermost atoms 0.25 Å rms off the crystal's period. It may differ in another cell or when warm.", "r²SCAN": 17.6, "PBEsol": 16.1, "LAK": 18.6}, {"member": "Mo(211)", "note": "It has one in each 146 Å².", "r²SCAN": 27.5, "PBEsol": 24.5, "LAK": 29.9}], "agreement": {"margin": 1.5, "all methods": {"on_each_member's_sign": {"agree": 3, "disagree": 0}, "on_each_pair's_order": {"agree": 3, "disagree": 0}}, "PBEsol against r²SCAN": {"on_each_member's_sign": {"agree": 3, "disagree": 0}, "on_each_pair's_order": {"agree": 3, "disagree": 0}, "mean_difference": -1.67, "mean_absolute_difference_as_percent_of_the_mean_size": 6.7, "mean_absolute_difference_in_changes_between_members_as_percent_of_their_mean_size": 20.7}, "LAK against r²SCAN": {"on_each_member's_sign": {"agree": 3, "disagree": 0}, "on_each_pair's_order": {"agree": 3, "disagree": 0}, "mean_difference": 1.8, "mean_absolute_difference_as_percent_of_the_mean_size": 7.2, "mean_absolute_difference_in_changes_between_members_as_percent_of_their_mean_size": 11.6}}}, {"quantity": "the rise in resistivity times thickness for one defect on each nm², in µΩ cm nm", "methods_and_checks": ["Plane-wave PAW DFT in the DFT code gave the probabilities with which the face reflects each Bloch state at the Fermi level of a half-infinite crystal into each other one. Boltzmann's equation then gave what that costs a current along the face, with the crystal's own band velocities and one mean free path for all states. Nothing is fitted. Structures were relaxed in r²SCAN (with rVV10 under a sheet), in cells about 1 nm wide, but for steps and ordered layers. A learned potential first relaxed any defects and roughness, and annealed or melted any cover that was laid at random, which may have ordered. All methods share those structures. Faces and their endings were chosen by their geometry, and not by their energies. drift_lost is 0 for a face that keeps every electron's velocity along it, and 1 for a diffuse one, and it passes 1 where electrons are turned back. One minus it is the specularity that gives a thick film the same resistivity under Fuchs' boundary condition on this crystal's own Fermi surface. That isn't the one that the free-electron formula would fit, nor the share that keeps its wavevector. The added resistivity times the thickness is for one such face on a film that is much thicker than the mean free path, and doesn't depend on that path. Both are means over the current's directions in the face, unless one is named. A point defect's cross-section is the rise in drift_lost over the flat bare face's, times the area for each defect. The atoms are frozen. Left out are roughness on scales beyond the cell, any conduction by surface states or by a covering layer itself, collisions while an electron lingers at the face, and a thin film's own quantised bands. This method missed its lab check. The main method differed from 14 measured rises in resistivity of thin single-crystal films, of 6 elemental metals, by a factor of 1.8 on average (all too low), with a guessed roughness or cover and the other face diffuse. In the one magnet it was over fourfold too low. It differed from 12 measured effects of covering or roughening a face by a factor of 2.0 on average, and on differences between one metal's covers did hardly better than predicting none. Nearly all of those measurements are from one laboratory. No compound has a firm check. Earlier calculations of scattering at faces missed too. For adsorbates in eight small cells, a cutoff of 570 eV, a thicker slab and a denser self-consistent mesh each moved drift_lost by at most 1.5%, four times the summed k-points by at most 3% (but one bare face's by 7%), and a deeper and finer relaxation by at most 6%. Cells 1.5 times as wide moved it by at most 3% for four rough faces and by +13% for an oxidised one, and raised four lone adsorbates' cross-sections by 0 to 23%. A smearing of 0.2 eV can itself change a face's reflections. Quantum wave packets, in tight-binding models fitted to DFT, were run on wide unrelaxed films 4 to 10 nm thick, with a lifetime of 15 fs. Their rise over the bulk's resistivity was the following multiple of this model's for the same finite film: 1.07 to 1.4 for rough Cu(111) and Cu(100), 1.4 to 1.6 for rough Rh(111), 1.6 to 2.4 for rough Mo(100), 0.8 to 0.9 for flat Cu(111), 1.2 to 1.3 for flat Rh(111), and 1.6 to 1.9 for flat Mo(100). On flat Cu(100) they gave a rise of 2 to 4%, where this model gives under 0.5%."], "members": [{"member": "Mo(110)", "note": "It has one in each 112 Å².", "r²SCAN": 3.13, "PBEsol": 3.0, "LAK": 3.45}, {"member": "Mo(100)", "note": "It has one in each 159 Å². In this cell the flat bare face is reconstructed, with its outermost atoms 0.25 Å rms off the crystal's period. It may differ in another cell or when warm.", "r²SCAN": 2.25, "PBEsol": 1.98, "LAK": 2.51}, {"member": "Mo(211)", "note": "It has one in each 146 Å².", "r²SCAN": 3.16, "PBEsol": 2.73, "LAK": 3.54}], "agreement": {"margin": 0.2, "all methods": {"on_each_member's_sign": {"agree": 3, "disagree": 0}, "on_each_pair's_order": {"agree": 2, "disagree": 0, "too_close_to_tell": 1}}, "PBEsol against r²SCAN": {"on_each_member's_sign": {"agree": 3, "disagree": 0}, "on_each_pair's_order": {"agree": 2, "disagree": 0, "too_close_to_tell": 1}, "mean_difference": -0.277, "mean_absolute_difference_as_percent_of_the_mean_size": 9.7, "mean_absolute_difference_in_changes_between_members_as_percent_of_their_mean_size": 33.0}, "LAK against r²SCAN": {"on_each_member's_sign": {"agree": 3, "disagree": 0}, "on_each_pair's_order": {"agree": 2, "disagree": 0, "too_close_to_tell": 1}, "mean_difference": 0.32, "mean_absolute_difference_as_percent_of_the_mean_size": 11.2, "mean_absolute_difference_in_changes_between_members_as_percent_of_their_mean_size": 13.2}}}]}